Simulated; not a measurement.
{"formula": "SrCuP2O7", "space_group": "P2_1/c", "property": "dielectric response", "method": {"name": "r²SCAN finite displacements for the vibrations and the Born charges, by forces and Berry phases, and HSE06 perturbation theory for the electronic permittivity, at 0 K, in its magnetic order", "program": "dft", "known_error": "In our tests of this method on magnetic insulators in which HSE06 gave a value, most of them with a U, the electronic permittivity was typically 5% from the measured one (12 crystals, whose mean errors reached 10%), and the static one typically 7% (15, many measured at room temperature, whose mean errors reached 21%)."}, "notes": ["Perturbation theory here doesn't take r²SCAN with spin, so the electronic permittivity is HSE06's, on the same structure.", "The indices and the reflectance, at normal incidence, hold well below the gap and above the vibrations, and the polarisability is by Clausius and Mossotti's relation. A single permittivity is a mean over directions, and the single index and the reflectance follow from the mean electronic permittivity. The principal indices are listed lowest first, and the birefringence is their spread.", "Tensors have x along a and y in the plane of a and b, and a Born tensor is that of the atom at its site's listed position, with a row for each direction of the field. An element's sites are numbered in the structure's order.", "The listed frequencies are harmonic, at Γ and transverse, with each degenerate set given once. Stability away from Γ wasn't calculated.", "The remaining notes are on the crystal's structure and ground state.", "r²SCAN can choose the wrong magnetic order, or give one to a crystal that really has none."], "caution": "The crystal's structure or ground state is in some doubt; see the notes after the results.", "structure": {"cell": {"a": 5.417, "b": 8.116, "c": 13.504, "beta": 112.93}, "sites": [["Sr", "4e", 0.006, 0.1534, 0.218], ["Cu", "4e", 0.3241, 0.6451, 0.6137], ["P", "4e", 0.331, 0.1928, 0.0115], ["P", "4e", 0.404, 0.0377, 0.6597], ["O", "4e", 0.119, 0.1736, 0.9], ["O", "4e", 0.1757, 0.0606, 0.6957], ["O", "4e", 0.2747, 0.0939, 0.0978], ["O", "4e", 0.3165, 0.1166, 0.5424], ["O", "4e", 0.3381, 0.6253, 0.7663], ["O", "4e", 0.3793, 0.6628, 0.4778], ["O", "4e", 0.4784, 0.6401, 0.1504]], "relaxed_in": "r²SCAN", "starting_structure": "a measured one from the Crystallography Open Database"}, "values": {"static_permittivity": 7.24, "electronic_permittivity": 2.81, "ionic_permittivity": 4.43, "refractive_index": 1.68, "principal_refractive_indices": [1.635, 1.693, 1.696], "birefringence": 0.061, "reflectance_below_the_gap": 0.064, "electronic_polarisability_Å3_per_formula_unit": 12.3, "static_permittivity_tensor": [[7.08, 0, 0.07], [0, 7.37, 0], [0.07, 0, 7.26]], "electronic_permittivity_tensor": [[2.72, 0, -0.08], [0, 2.88, 0], [-0.08, 0, 2.82]], "born_charges_e": [{"site": "Sr", "mean": 2.59, "tensor": [[2.76, 0.04, -0.02], [-0.03, 2.49, 0.14], [-0.01, 0.24, 2.51]]}, {"site": "Cu", "mean": 2.05, "tensor": [[1.81, 0.09, -0.36], [0.19, 2.24, 0.11], [-0.23, 0.29, 2.11]]}, {"site": "P1", "mean": 3.63, "tensor": [[3.58, -0.22, 0.32], [0.22, 3.76, -0.33], [-0.76, 0.7, 3.56]]}, {"site": "P2", "mean": 3.7, "tensor": [[3.08, -0.12, -0.27], [-0.36, 4.3, -0.76], [0.2, 0.29, 3.71]]}, {"site": "O1", "mean": -1.68, "tensor": [[-1.76, -0.06, -0.47], [-0.13, -1.18, 0.02], [-0.37, -0.04, -2.1]]}, {"site": "O2", "mean": -1.68, "tensor": [[-2.13, 0.08, 0.38], [0.07, -1.6, 0.12], [0.34, -0.04, -1.29]]}, {"site": "O3", "mean": -1.68, "tensor": [[-1.44, -0.12, 0.38], [-0.34, -1.97, 0.61], [0.57, 0.4, -1.64]]}, {"site": "O4", "mean": -1.86, "tensor": [[-0.9, -0.31, 0.23], [-0.17, -2.54, 1.07], [0.21, 1.07, -2.15]]}, {"site": "O5", "mean": -1.74, "tensor": [[-1.57, 0.25, -0.15], [0.28, -1.6, 0.27], [-0.39, 0.39, -2.06]]}, {"site": "O6", "mean": -1.64, "tensor": [[-2.27, -0.25, -0.01], [-0.16, -1.07, -0.02], [0.49, 0.2, -1.59]]}, {"site": "O7", "mean": -1.69, "tensor": [[-1.16, -0.25, -0.03], [-0.42, -2.83, 0.14], [-0.04, 0.41, -1.07]]}], "infrared_active_frequencies_cm-1": [90, 99, 101, 105, 118, 124, 133, 135, 144, 153, 153, 161, 163, 177, 181, 192, 203, 210, 217, 218, 240, 253, 263, 279, 299, 321, 327, 339, 359, 366, 371, 386, 410, 419, 423, 494, 500, 506, 516, 529, 535, 553, 554, 583, 591, 626, 632, 734, 735, 919, 928, 995, 997, 1008, 1010, 1033, 1050, 1083, 1107, 1144, 1157, 1172, 1193], "permittivity_that_each_adds": [0.04, 0.02, 0.23, 0.19, 0.4, 0.03, 0.07, 0.0, 0.02, 0.0, 0.16, 0.01, 0.87, 0.01, 0.25, 0.03, 0.12, 0.2, 0.0, 0.02, 0.05, 0.01, 0.01, 0.21, 0.14, 0.02, 0.06, 0.01, 0.0, 0.02, 0.0, 0.0, 0.0, 0.01, 0.01, 0.07, 0.08, 0.12, 0.12, 0.06, 0.05, 0.0, 0.01, 0.04, 0.0, 0.0, 0.01, 0.02, 0.02, 0.07, 0.11, 0.02, 0.04, 0.01, 0.06, 0.08, 0.02, 0.04, 0.07, 0.05, 0.02, 0.02, 0.0], "other_optical_frequencies_cm-1": [66, 78, 95, 108, 110, 116, 117, 125, 125, 131, 134, 138, 150, 161, 167, 172, 180, 182, 188, 198, 203, 215, 229, 239, 248, 261, 293, 303, 315, 332, 338, 350, 381, 391, 394, 409, 434, 438, 491, 498, 526, 528, 530, 534, 549, 567, 588, 590, 620, 634, 755, 758, 921, 941, 987, 990, 1010, 1013, 1032, 1039, 1076, 1099, 1138, 1141, 1158, 1168], "highest_polar_longitudinal_frequency_cm-1": 1213}, "ground_state": {"method": "r²SCAN", "program": "dft", "energy_above_hull_meV_per_atom": 0, "magnetic_order": "antiferromagnetic"}, "notes_on_the_results": {"notes": ["Of the 4.43 that the ions add to the mean permittivity, 0.87 comes from the vibration at 163 cm⁻¹ (kinetic energy 33% O, 29% Sr and 29% Cu) and 0.40 from that at 118 cm⁻¹ (63% Sr, 15% Cu and 15% O). The lowest vibration that adds 0.1 or more is at 101 cm⁻¹ (78% Sr and 13% O), and adds 0.23. The polar vibrations' mean frequency, weighted by what each adds and taken over inverse squares, is 175 cm⁻¹.", "The lowest optical vibration's kinetic energy is 62% Sr and 19% O, and the highest one's 56% O and 44% P.", "The structure's symmetry forbids piezoelectricity.", "For comparison, the crystal was relaxed again and calculated wholly in PBEsol, with a U of 7 eV on Cu. Its volume there is 0.4% smaller. Its gap on the k-mesh is then 2.24 eV. That gives a mean electronic permittivity of 3.21 and a static one of 8.00, with the lowest vibration at 61 cm⁻¹. That relaxation, and any run in PBEsol with phonons or Berry phases, count in this record's times, but not in its values.", "The remaining notes are on the crystal's structure and ground state.", "Without a U, the gap in r²SCAN of a compound with moments on an open d shell can be several times too narrow."]}, "run_times": {"this_property": ["r²SCAN finite-difference Γ-point phonons with their ground state (44 atoms, 30 k-points, spin-polarised): 3.4 h on 16 vCPUs (AMD EPYC).", "r²SCAN single point with Berry-phase polarisation, 67 runs (44 atoms, 72 k-points, spin-polarised): 5.8 to 10 min each on 16 vCPUs, summing to 9.1 h.", "HSE06 single point (44 atoms, 12 k-points, spin-polarised): 1.8 min on 16 vCPUs (AMD EPYC).", "HSE06 DFPT permittivity and Born charges with their ground state (44 atoms, 12 k-points, spin-polarised): 51 min on 32 vCPUs (AMD EPYC).", "PBEsol+U single point, 3 runs (44 atoms, spin-polarised): from 21 s (24 k-points) to 60 s (72 k-points) on 16 vCPUs (AMD EPYC), summing to 1.8 min.", "PBEsol+U search for the lowest filling of the orbitals (44 atoms, 6 k-points, spin-polarised, light settings): 47 s on 4 vCPUs (AMD EPYC).", "PBEsol+U relaxation (44 atoms, 24 k-points, spin-polarised, 7 steps): 44 s on 16 vCPUs (AMD EPYC).", "PBEsol+U single point with band energies, 2 runs (44 atoms, 72 k-points, spin-polarised): 63 s (bands at 30 k-points) and 88 s (bands at 72 k-points) on 16 vCPUs (AMD EPYC).", "PBEsol+U DFPT Γ-point phonons, permittivity and Born charges with their ground state (44 atoms, 30 k-points, 48-point k-mesh for the field's response in a reduced basis, spin-polarised): 3.8 h on 16 vCPUs (AMD EPYC).", "Together these used 290 vCPU-hours."]}}